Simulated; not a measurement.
{"formula": "Sb3Te2S8", "space_group": "C2/m", "property": "orbital make-up of the electronic states", "method": {"name": "r²SCAN+rVV10, with Löwdin's projections of the states", "program": "our DFT code", "known_error": "In our tests on 61 crystals, our DFT code and VASP agreed within 0.05 eV on a centre and 1 point on a share nine times in ten, but another choice of orbitals often changes a share by 10 to 60% of itself, and typically moves a centre by 0.1 eV, or by 0.3 for an early metal's d and 0.7 for a metal's p."}, "notes": ["Our DFT code projects the states on free atoms' orbitals, made orthogonal by Löwdin's method, and our own script averages over energy, so counts and shares are approximate.", "A shell's centre is the mean energy of the middle 80% of its filled states, over all its element's atoms, and its marks are the means around their 10% and 90% points. Its count includes its share of the bonds, so a formally empty shell has one too.", "Energies are from the Fermi level, and states are counted down to −17 eV. A shell may have gaps between its marks, so its centre is a mean and needn't be a level. Weight in a distant band can pull a mark far out, and the centre too.", "Densities of states are of both spins, and are converged to about 5%, except beside narrow peaks and in dips. Those at the Fermi level are averaged over about 0.1 eV, so beside a steep edge they take in its tail.", "The rest of the states lies in shells that aren't named, such as most elements' outer s, or in no orbital, as between the atoms.", "These states are calculated without spin–orbit coupling, which would split Sb 5p and Te 5p."], "structure": {"cell": {"a": 14.345, "b": 7.495, "c": 6.744, "beta": 107.87}, "sites": [["Sb", "2a", 0, 0, 0], ["Sb", "4h", 0, 0.2487, 0.5], ["Te", "4i", 0.2491, 0, 0.4457], ["S", "4i", 0.1052, 0, 0.7242], ["S", "4i", 0.3451, 0, 0.2227], ["S", "8j", 0.1212, 0.2418, 0.2481]], "relaxed_in": "r²SCAN+rVV10", "starting_structure": "a calculated one from the Alexandria database"}, "values": {"filled_shells": {"Sb 5s": {"electrons_per_atom": 1.9, "centre_eV": -9.04, "lower_mark_eV": -14.0, "upper_mark_eV": -1.7}, "Sb 5p": {"electrons_per_atom": 2.4, "centre_eV": null, "lower_mark_eV": null, "upper_mark_eV": -2.8}, "Te 5s": {"electrons_per_atom": 1.9, "centre_eV": -12.56, "lower_mark_eV": -16.0, "upper_mark_eV": -5.2}, "Te 5p": {"electrons_per_atom": 3.2, "centre_eV": null, "lower_mark_eV": null, "upper_mark_eV": -2.3}, "S 3p": {"electrons_per_atom": 4.5, "centre_eV": -3.73, "lower_mark_eV": -7.1, "upper_mark_eV": -1.7}}, "states_at_the_fermi_level_per_eV_per_atom": 0.16, "mean_states_per_eV_per_atom_in_ranges_from_the_fermi_level": {"−1.5 to 0 eV": 0.24, "−0.3 to 0 eV": 0.21, "0 to 0.3 eV": 0.22, "0 to 1.5 eV": 0.45}, "shares_at_the_fermi_level_percent": {"S 3p": 35, "Te 5p": 33, "Sb 5p": 20, "Sb 5s": 1, "Te 5s": 1, "the rest": 11}, "states_at_the_fermi_level_per_eV_per_atom_of_its_element": {"Sb 5s": 0.01, "Sb 5p": 0.14, "Te 5s": 0.007, "Te 5p": 0.35, "S 3p": 0.091}}, "ground_state": {"method": "r²SCAN+rVV10", "program": "our DFT code", "energy_above_hull_meV_per_atom": 124, "magnetic_order": "none"}, "notes_on_the_results": {"notes": ["Part of Sb 5p lies far down, among the s bands, which pull its lower mark down to −13.6 eV, and can pull its centre too, which comes out at −5.64 eV, so neither is given as a value.", "Part of Te 5p lies far down, among the s bands, which pull its lower mark down to −12.1 eV, and can pull its centre too, which comes out at −5.70 eV, so neither is given as a value.", "Within 1.5 eV of the Fermi level the density of states, per eV and atom and averaged over about 0.1 eV, is highest (0.78) at −1.20 eV. It stays above half of that from −1.58 to −1.07 eV, which reaches beyond those 1.5 eV. Unaveraged, it is under 0.002, as in a gap or a very light band, from about −0.99 to −0.59 eV."]}, "run_times": {"this_property": ["Our DFT code, r²SCAN+rVV10 single point with density of states (13 atoms, 6×6×6 k-mesh, 10×10×10 k-mesh for the density of states): 49 s on 16 vCPUs (AMD EPYC)."]}}